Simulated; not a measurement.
{"formula": "Na2CaP2O7", "space_group": "P-1", "property": "orbital make-up of the electronic states", "method": {"name": "r²SCAN, with Löwdin's projections of the states", "program": "our DFT code", "known_error": "In our tests on 61 crystals, our DFT code and VASP agreed within 0.05 eV on a centre and 1 point on a share nine times in ten, but another choice of orbitals often changes a share by 10 to 60% of itself, and typically moves a centre by 0.1 eV, or by 0.3 for an early metal's d and 0.7 for a metal's p."}, "notes": ["Our DFT code projects the states on free atoms' orbitals, made orthogonal by Löwdin's method, and our own script averages over energy, so counts and shares are approximate.", "A shell's centre is the mean energy of the middle 80% of its filled states, over all its element's atoms, and its marks are the means around their 10% and 90% points. Its count includes its share of the bonds, so a formally empty shell has one too.", "What a shell has below the lowest energy that is counted, as in the 2s bands of N, O and F, is left out, so its count can be short.", "Energies are from the valence-band top, and states are counted down to −12 eV. A shell may have gaps between its marks, so its centre is a mean and needn't be a level. Weight in a distant band can pull a mark far out, and the centre too.", "The shares of the highest filled and the lowest empty state are means over any states that are degenerate with them. Those within 0.3 eV can differ, since a flatter band nearby can outweigh that state.", "The empty d shell of Ca is projected on for the shares, and not for the counts.", "The d shell of Ca is wide enough to take in part of the neighbours' states, so its weight in the filled states can be too high.", "The remaining notes are on the crystal's structure and ground state.", "The gap in r²SCAN is typically 20 to 30% too narrow, by our tests."], "caution": "Some of these results are doubtful; see the notes after them.", "values": {"filled_shells": {"P 3p": {"electrons_per_atom": 1.1, "centre_eV": -4.59, "lower_mark_eV": -7.8, "upper_mark_eV": -2.3}, "O 2p": {"electrons_per_atom": 5.1, "centre_eV": -2.28, "lower_mark_eV": -5.6, "upper_mark_eV": -0.2}}, "shares_within_0.3_eV_of_the_valence_band_top_percent": {"O 2p": 98, "Ca 3d": 1, "the rest": 1}, "shares_within_0.3_eV_of_the_conduction_band_bottom_percent": {"O 2p": 2, "the rest": 97}, "shares_of_the_highest_filled_state_percent": {"O 2p": 98, "Ca 3d": 1, "the rest": 1}, "shares_of_the_lowest_empty_state_percent": {"the rest": 99}}, "structure": {"cell": {"a": 5.393, "b": 7.084, "c": 8.847, "alpha": 68.86, "beta": 89.38, "gamma": 89.13}, "sites": [["Na", "2i", 0.2366, 0.3695, 0.0524], ["Na", "2i", 0.27, 0.2948, 0.4844], ["Ca", "2i", 0.2339, 0.7499, 0.2172], ["P", "2i", 0.2474, 0.6179, 0.6727], ["P", "2i", 0.2914, 0.9286, 0.8102], ["O", "2i", 0.0113, 0.4473, 0.2618], ["O", "2i", 0.1592, 0.1323, 0.7488], ["O", "2i", 0.1656, 0.7695, 0.9535], ["O", "2i", 0.2722, 0.8531, 0.6563], ["O", "2i", 0.2825, 0.6294, 0.4989], ["O", "2i", 0.4329, 0.0546, 0.1639], ["O", "2i", 0.4554, 0.5021, 0.7845]], "relaxed_in": "r²SCAN", "starting_structure": "a measured one from the Crystallography Open Database"}, "ground_state": {"method": "r²SCAN", "program": "our DFT code", "energy_above_hull_meV_per_atom": 1, "magnetic_order": "none"}, "notes_on_the_results": {"notes": ["The rest of the states lies in shells that aren't named, such as most elements' outer s, or in no orbital, as between the atoms. At the conduction-band bottom it is so large that the named shells are a poor description. Most metals' empty p shells aren't projected on, so their neighbours' counts and shares take in part of that weight."]}, "run_times": {"this_property": ["Our DFT code, r²SCAN single point with density of states, 2 runs (24 atoms, 60 k-points, 693-point k-mesh for the density of states): 57 s each on 16 vCPUs (AMD EPYC).", "Of these, the runs added for the analysis of the shells (methods run: r²SCAN) used 15 vCPU-minutes.", "Of these, the runs added for the analysis of the band edges (methods run: r²SCAN) used 15 vCPU-minutes.", "A calculation may also rest on runs that weren't added for it."]}}